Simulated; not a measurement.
{"formula": "Y4MgSe7", "space_group": "Cm", "property": "refractive index and optical absorption", "method": {"name": "r²SCAN+rVV10 by independent particles, moved to HSE06's gap, without excitons, local fields, phonons or spin–orbit coupling", "program": "dft", "known_error": "In our tests on 54 crystals with direct gaps over 1.2 eV, it missed the refractive index measured below the gap by 3% on average, while Abbe numbers were about a quarter too high, and absorption near the edge was often only half the measured."}, "notes": ["The onsets share the error of HSE06's gap. In our tests on 150 semiconductors to which it gave 1 to 4 eV, HSE06 missed the measured gap by 0.3 eV on average, and was up to about 1 eV too narrow in ionic ones.", "Coordinates of k are in the reciprocal axes of the conventional cell."], "caution": "Some of these results are doubtful; see the notes after them.", "structure": {"cell": {"a": 13.087, "b": 3.947, "c": 11.987, "beta": 105.2}, "sites": [["Y", "2a", 0, 0, 0], ["Y", "2a", 0.1191, 0, 0.4373], ["Y", "2a", 0.3066, 0, 0.2003], ["Y", "2a", 0.693, 0, 0.7956], ["Mg", "2a", 0.8896, 0, 0.583], ["Se", "2a", 0.0361, 0, 0.7827], ["Se", "2a", 0.2728, 0, 0.6521], ["Se", "2a", 0.3386, 0, 0.9531], ["Se", "2a", 0.507, 0, 0.5177], ["Se", "2a", 0.6611, 0, 0.056], ["Se", "2a", 0.7492, 0, 0.3647], ["Se", "2a", 0.9657, 0, 0.2215]], "relaxed_in": "r²SCAN+rVV10", "starting_structure": "a calculated one from the Alexandria database"}, "values": {"refractive_index_at_long_wavelengths": 2.66, "electronic_permittivity": 7.05, "refractive_index_at_589_nm": 2.91, "refractive_index_at_589_nm_by_polarisation": {"at 33° from c": 2.83, "at 18° from a": 2.9, "along b": 3.0}, "birefringence_at_long_wavelengths": 0.087, "birefringence_at_589_nm": 0.166, "abbe_number": null, "onset_of_direct_absorption_at_1_per_μm_eV": 2.36, "onset_above_band_gap_eV": 1.0, "onset_of_direct_absorption_at_10_per_μm_eV": 3.32, "direct_absorption_at_589_nm_per_μm": 0.55, "efficiency_of_an_ideal_solar_cell_0.5_μm_thick_by_direct_absorption_percent": 11.1}, "ground_state": {"method": "r²SCAN+rVV10", "program": "dft", "energy_above_hull_meV_per_atom": 15, "magnetic_order": "none"}, "notes_on_the_results": {"notes": ["Every transition is moved up by 0.41 eV, which makes the least direct gap 1.88 eV, as in HSE06. The band gap in HSE06 is 1.37 eV, and without phonons nothing is absorbed between the two.", "The transition across r²SCAN+rVV10's least direct gap, at the zone-boundary point k = (1, 0, 0), is weak: its Kane energy 2|p|²/m is 0.19 eV, as a mean over polarisations. The first transition at that point whose mean Kane energy is 1 eV or more lies 1.31 eV higher.", "Direct absorption that is under 1 per μm, but can still matter in a thick piece, begins at the least direct gap of 1.88 eV.", "Some polarisation reaches 1 per μm at 1.93 eV, and at 2.48 eV all of them do, a spread of 0.55 eV. The first polarisation lies at 48° from c and the last at 4° from c, 44° apart. In between, the strongest absorption falls back to 0.82 per μm, at 2.33 eV.", "Up to 9 eV, the mean ε₂, smoothed by 0.1 eV, has a peak of 10 at 5.0 eV.", "Light of 589 nm lies above the direct gap, so the index there is the real part of a complex one, which we haven't tested and which can change fast with the wavelength. The mean index rises by 0.1938 from 656 to 486 nm, for an Abbe number of 9.9, which doesn't count, since the crystal absorbs at or near those wavelengths.", "Sunlight (AM1.5G) offers 34.1 mA/cm² above the band gap of 1.37 eV, of which a film 500 nm thick on a mirror, with no reflection at its front, absorbs 11.6 by direct transitions. With only the radiative loss of a perfect absorber with that gap, a film's efficiency would be 11.1%. With so indirect a gap a real film also absorbs with a phonon's help, as silicon does, and could be far more efficient.", "Spin–orbit coupling, which is left out, narrows the band gap by 0.05 eV, and may move the onsets by as much.", "The remaining notes are on the crystal's structure and ground state.", "At its size, the gap in r²SCAN+rVV10 is typically 20 to 40% too narrow, by our tests, and can be under half the real one."]}, "run_times": {"this_property": ["HSE06 single point with band energies (12 atoms, 81 k-points, bands at 3 k-points): 95 s on 16 vCPUs (AMD EPYC).", "r²SCAN+rVV10 single point with independent-particle optics, 2 runs (12 atoms, 120 k-points): 27 s (1 k-point for the optics, 39 empty bands) and 3.9 min (75 empty bands, k·p interpolation between the k-points) on 16 vCPUs (AMD EPYC).", "Together these used 95 vCPU-minutes."]}}